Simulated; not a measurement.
{"formula": "CsAlGeO4", "space_group": "Imm2", "property": "effective masses", "method": {"name": "r²SCAN without spin–orbit coupling or phonons, as the bare bands' conductivity masses, averaged over each edge's carriers at 300 K", "program": "The DFT code and BoltzTraP2 26.3.1", "known_error": "We have no test on bands as narrow as its holes', whose masses depend strongly on the functional, and whose real carriers often hop as small polarons, while in our tests the electrons' masses of 12 semiconductors were 8% off HSE06's."}, "notes": ["A carrier's mass is the harmonic mean over directions.", "The distance to the next band is the least at one k-point, among the states within 0.1 eV of the edge.", "Values are capped at 50 mₑ. A heavier mass is only rough, and the interpolation's noise can make it far too light.", "Coordinates of k are in the reciprocal axes of the conventional cell.", "The remaining notes are on the crystal's structure and ground state.", "The gap in r²SCAN is typically 20 to 30% too narrow, by our tests."], "caution": "Some of these results are doubtful; see the notes after them.", "structure": {"cell": {"a": 5.62, "b": 8.86, "c": 9.699}, "sites": [["Cs", "2a", 0, 0, 0], ["Cs", "2b", 0, 0.5, 0.0973], ["Al", "4d", 0, 0.193, 0.3859], ["Ge", "4d", 0, 0.3089, 0.7212], ["O", "2a", 0, 0, 0.4043], ["O", "2b", 0, 0.5, 0.7653], ["O", "4d", 0, 0.2877, 0.5447], ["O", "8e", 0.2472, 0.2687, 0.2959]], "relaxed_in": "r²SCAN", "starting_structure": "a calculated one, made by putting other elements into a structure from the Materials Project or the Crystallography Open Database and relaxing it with the learned potential PET-OMat"}, "values": {"electron_mass_mₑ": 0.43, "electron_masses_by_direction_mₑ": {"along c": 0.41, "along a": 0.42, "along b": 0.46}, "electron_density_of_states_mass_mₑ": 0.42, "effective_density_of_conduction_states_at_300_K_per_cm3": 6.9e+18, "conduction_bottom_at": "Γ", "distance_to_the_next_conduction_band_eV": 1.91, "hole_mass_mₑ": 11, "hole_masses_by_direction_mₑ": {"along a": 6.7, "along c": 10, "along b": "over 50"}, "hole_density_of_states_mass_mₑ": 15, "effective_density_of_valence_states_at_300_K_per_cm3": 1.5e+21, "valence_top_at": "near k = (0, 0.75, 0)", "distance_to_the_next_valence_band_eV": 0.0}, "ground_state": {"method": "r²SCAN", "program": "dft", "energy_above_hull_meV_per_atom": 21, "magnetic_order": "none"}, "notes_on_the_results": {"notes": ["Holes, whose edge lies at a point near k = (0, 0.75, 0): 6.70 mₑ along a, 9.99 along c and 84 along b, with a harmonic mean of 11.5. Their density-of-states mass, with all bands and valleys, is 15.4 mₑ. At the edge's own wavevector, the next band lies 0.06 eV lower. Among the states within 0.1 eV of the edge, that vertical distance falls to zero.", "HSE06 puts the valence top at zone-boundary point k = (0.5, 0.5, 0.5), so the holes' masses may differ from these.", "The remaining notes are on the crystal's structure and ground state.", "The crystal lies 21 meV per atom above another structure of this formula, one built by analogy with a form of CsAlSiO₄, in space group Pna2_1."]}, "run_times": {"this_property": ["r²SCAN single point with band energies, 2 runs (14 atoms, 45 k-points): 6 s (bands at 1 k-point) and 32 s (bands at 51 k-points) on 4 vCPUs.", "r²SCAN single point with band energies, 4 runs (14 atoms, 45 k-points): from 12 s (bands at 200 k-points) to 21 s (bands at 320 k-points) on 16 vCPUs (AMD EPYC), summing to 62 s.", "BoltzTraP2, band interpolation and Boltzmann transport (14 atoms, 5 bands, 392 irreducible k-points): 5 s on 4 vCPUs (Intel Xeon).", "Together these used 19 vCPU-minutes."]}}